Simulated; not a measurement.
{"conductor": "TaC (rock salt)", "space_group": "Fm-3m (225)", "shape": "a free-standing (100) film", "atoms_in_the_bare_cut's_repeat": "Ta2C2", "nominal_thickness_nm_at_r²SCAN's_lattice": 0.45, "series": ["The (100) films of TaC (rock salt)"], "about": "The ballistic conductance counts the channels that are open along the current, with the atoms at rest. It's the most that this perfect periodic structure could pass, with ideal contacts, and isn't a resistivity: a real line conducts far less once it's longer than a mean free path, and roughness can scatter its surface's states most.", "method": "Plane-wave PAW DFT in VASP, in r²SCAN, PBEsol, RPBE and PBEsol+SOC, at 450 eV, with the datasets C and Ta_pv, about 15 Å of vacuum and no dipole correction. The structure is r²SCAN's, and in PBEsol and RPBE it's scaled evenly to that method's own bulk volume, without being relaxed again. PBEsol+SOC adds spin–orbit coupling to PBEsol's converged potential, without further self-consistency. The self-consistent run, which gives the work function, has a Gaussian smearing of 0.06 eV, and k-points that span 60 Å or more. In its fixed potential we took the bands and their slopes at 282 k-points in r²SCAN, on a mesh that is 2 times as fine near the Fermi level. Our own script then continued each level linearly across its cell of that mesh, found the chemical potential at 300 K, and averaged the number of open channels over the electrons' energies. The bulk's values are calculated likewise, along the same direction. The nominal thickness is that of a layer that holds the conductor's atoms at the bulk's mean volume for an atom. The excess energy is at 0 K, over as much of the bulk crystal as its atoms make. 1 fΩ m² is 10⁻¹⁵ Ω m², and one quantum is 77.5 µS.", "structure_found_by": "It's a flat cut through the crystal. It keeps r²SCAN's bulk lattice along its plane, in the shortest repeat. PBEsol relaxed all its atoms, both as cut and from a shaken start with no symmetry. The shaken one ended no lower, to within 4 meV, so r²SCAN then relaxed the other. Longer repeats and other packings weren't searched, so it needn't be the lowest form, and a real film might reconstruct or break up. r²SCAN's relaxation has 0.1 eV of smearing, and k-points that span 40 Å or more. With those it also tried a start with parallel moments and one with mixed signs. No moment of 0.1 μB stayed that lowers the cell by 3 meV, so the final runs start with no spin.", "tests": "Our sums gave free electrons' exact conductance within 1% in one, two and three dimensions, but they can miscount at a node or a small gap, usually upwards, unless the mesh there is very fine. Several metals' bulk conductances are within about 1% of those that a second code, our DFT code, gave by another method, and CoSi's and CuAl2's within 3%. A finer mesh moved most tested bulks' by at most about 1%. In seven films, of Cu, Ru, Mo, NiAl, MoP, CoSi and NbAs, a cutoff of 600 eV, 5 Å more vacuum, denser k-points or a finer mesh for the bands moved r²SCAN's conductance by at most 1.1%, its excess energy by 0.4% and its work function by 0.03 eV (0.7%). ", "lab_check": "The conductance hasn't been checked against measurements. The work functions missed our check, on 24 clean faces of ten elements, in films of 1.5 nm or more, against Derry, Kern and Worth's recommended values (as arXiv:1902.07811 quotes them). On average r²SCAN's were 0.28 eV (5.9%) off, PBEsol's 0.20 eV (4.2%) and RPBE's 0.41 eV (8.7%), mostly too low, where our mark was 5%. Their changes between faces were 38 to 43% off, against a mark of 35%, though about 89% had the right sign.", "results": {"r²SCAN": {"ballistic_conductance_along": {"[011]": {"in_quanta_of_2e2_over_h_per_nm_of_width": 6.15, "per_area_of_the_cross_section_per_fOhm_m2": 1.07, "the_bulk's_per_fOhm_m2": 1.07, "over_the_bulk's": 0.994, "quanta_with_the_chemical_potential_shifted_by_eV": {"-0.2": 5.78, "-0.1": 5.85, "+0.1": 6.44, "+0.2": 6.59}, "conductivity_over_the_bulk's_if_all_states_had_one_lifetime": 0.811}, "[001]": {"in_quanta_of_2e2_over_h_per_nm_of_width": 5.63, "per_area_of_the_cross_section_per_fOhm_m2": 0.976, "the_bulk's_per_fOhm_m2": 0.941, "over_the_bulk's": 1.04, "quanta_with_the_chemical_potential_shifted_by_eV": {"-0.2": 5.21, "-0.1": 5.27, "+0.1": 5.97, "+0.2": 6.02}, "conductivity_over_the_bulk's_if_all_states_had_one_lifetime": 0.811}}, "density_of_states_at_the_chemical_potential_per_eV_and_atom_of_the_conductor": 0.363, "the_bulk's_density_of_states": 0.3, "work_function_eV": 3.14, "excess_energy_eV_per_atom": 0.565, "excess_energy_per_nominal_surface_J_m2": 1.81}, "PBEsol": {"lengths_scaled_by": 0.9945, "ballistic_conductance_along": {"[011]": {"in_quanta_of_2e2_over_h_per_nm_of_width": 6.26, "per_area_of_the_cross_section_per_fOhm_m2": 1.09, "the_bulk's_per_fOhm_m2": 1.08, "over_the_bulk's": 1.01, "quanta_with_the_chemical_potential_shifted_by_eV": {"-0.2": 5.84, "-0.1": 5.93, "+0.1": 6.52, "+0.2": 6.66}, "conductivity_over_the_bulk's_if_all_states_had_one_lifetime": 0.812}, "[001]": {"in_quanta_of_2e2_over_h_per_nm_of_width": 5.78, "per_area_of_the_cross_section_per_fOhm_m2": 1.01, "the_bulk's_per_fOhm_m2": 0.951, "over_the_bulk's": 1.06, "quanta_with_the_chemical_potential_shifted_by_eV": {"-0.2": 5.29, "-0.1": 5.39, "+0.1": 6.05, "+0.2": 6.07}, "conductivity_over_the_bulk's_if_all_states_had_one_lifetime": 0.812}}, "density_of_states_at_the_chemical_potential_per_eV_and_atom_of_the_conductor": 0.382, "the_bulk's_density_of_states": 0.309, "work_function_eV": 3.34, "excess_energy_eV_per_atom": 0.614, "excess_energy_per_nominal_surface_J_m2": 1.99}, "RPBE": {"lengths_scaled_by": 1.0068, "ballistic_conductance_along": {"[011]": {"in_quanta_of_2e2_over_h_per_nm_of_width": 6.14, "per_area_of_the_cross_section_per_fOhm_m2": 1.06, "the_bulk's_per_fOhm_m2": 1.06, "over_the_bulk's": 1.0, "quanta_with_the_chemical_potential_shifted_by_eV": {"-0.2": 5.76, "-0.1": 5.83, "+0.1": 6.42, "+0.2": 6.58}, "conductivity_over_the_bulk's_if_all_states_had_one_lifetime": 0.809}, "[001]": {"in_quanta_of_2e2_over_h_per_nm_of_width": 5.65, "per_area_of_the_cross_section_per_fOhm_m2": 0.973, "the_bulk's_per_fOhm_m2": 0.929, "over_the_bulk's": 1.05, "quanta_with_the_chemical_potential_shifted_by_eV": {"-0.2": 5.2, "-0.1": 5.27, "+0.1": 5.95, "+0.2": 5.98}, "conductivity_over_the_bulk's_if_all_states_had_one_lifetime": 0.809}}, "density_of_states_at_the_chemical_potential_per_eV_and_atom_of_the_conductor": 0.394, "the_bulk's_density_of_states": 0.321, "work_function_eV": 3.09, "excess_energy_eV_per_atom": 0.478, "excess_energy_per_nominal_surface_J_m2": 1.52}, "PBEsol+SOC": {"lengths_scaled_by": 0.9945, "ballistic_conductance_along": {"[011]": {"in_quanta_of_2e2_over_h_per_nm_of_width": 6.18, "per_area_of_the_cross_section_per_fOhm_m2": 1.08, "the_bulk's_per_fOhm_m2": 1.08, "over_the_bulk's": 0.998, "quanta_with_the_chemical_potential_shifted_by_eV": {"-0.2": 5.66, "-0.1": 5.82, "+0.1": 6.42, "+0.2": 6.62}, "conductivity_over_the_bulk's_if_all_states_had_one_lifetime": 0.771}, "[001]": {"in_quanta_of_2e2_over_h_per_nm_of_width": 5.84, "per_area_of_the_cross_section_per_fOhm_m2": 1.02, "the_bulk's_per_fOhm_m2": 0.948, "over_the_bulk's": 1.07, "quanta_with_the_chemical_potential_shifted_by_eV": {"-0.2": 5.24, "-0.1": 5.42, "+0.1": 5.99, "+0.2": 6.02}, "conductivity_over_the_bulk's_if_all_states_had_one_lifetime": 0.771}}, "density_of_states_at_the_chemical_potential_per_eV_and_atom_of_the_conductor": 0.402, "the_bulk's_density_of_states": 0.312}}, "agreement_on_the_conductance_per_area": {"[011]": {"range_across_methods_as_percent_of_their_mean": 3, "it_is": "within 3% of the bulk's in at least one method"}, "[001]": {"range_across_methods_as_percent_of_their_mean": 5, "it_is": "above the bulk's in every method"}}, "inside_the_film": {"about": "In r²SCAN. The shares of the conductance along [011] weigh each state by its projections on the atoms' spheres, which favour d orbitals.", "layers": 2, "spacings_of_the_top_layers_in_the_bulk_and_here_A": [[2.234, 2.148]], "percent_of_the_conductance_by_layer_from_the_top": [["TaC", 50.0], ["TaC", 50.0]]}, "structure_in_r²SCAN": {"repeat_A": [[3.1587, 0.0, 0.0], [0.0, 3.1587, 0.0]], "currents'_directions": {"[011]": [1.0, 0.0, 0.0], "[001]": [0.707, 0.707, 0.0]}, "atoms_A": [["C", 0.0, 0.0, 7.464], ["Ta", 1.579, 1.579, 7.589], ["C", 1.579, 1.579, 9.736], ["Ta", 0.0, 0.0, 9.611]]}, "run_times": ["r²SCAN relaxation of a bulk crystal, in VASP, 2 runs (2 atoms): 13 to 32 s each on 16 vCPUs (AMD EPYC, Intel Xeon).", "r²SCAN bands of a bulk crystal, in VASP (2 atoms): 261 s on 16 vCPUs (Intel Xeon).", "PBEsol relaxation of a bulk crystal, in VASP, 2 runs (2 atoms): 7 to 17 s each on 16 vCPUs (AMD EPYC, Intel Xeon).", "PBEsol bands of a bulk crystal, in VASP (2 atoms): 81 s on 16 vCPUs (Intel Xeon).", "RPBE relaxation of a bulk crystal, in VASP, 2 runs (2 atoms): 14 to 15 s each on 16 vCPUs (AMD EPYC, Intel Xeon).", "RPBE bands of a bulk crystal, in VASP (2 atoms): 110 s on 16 vCPUs (Intel Xeon).", "PBEsol bands with spin–orbit coupling of a bulk crystal, in VASP (2 atoms): 362 s on 16 vCPUs (Intel Xeon).", "PBEsol relaxation of a film, in VASP, 2 runs (4 atoms): 39 to 78 s each on 16 vCPUs (AMD EPYC, Intel Xeon).", "r²SCAN relaxation of a film, in VASP (4 atoms): 65 s on 16 vCPUs (Intel Xeon).", "r²SCAN single point of a film, in VASP, 2 runs (4 atoms): 118 to 128 s each on 16 vCPUs (AMD EPYC).", "r²SCAN bands of a film, in VASP (4 atoms): 343 s on 16 vCPUs (Intel Xeon).", "r²SCAN single point of a bulk crystal, in VASP (2 atoms): 70 s on 16 vCPUs (Intel Xeon).", "PBEsol bands of a film, in VASP (4 atoms): 198 s on 16 vCPUs (Intel Xeon).", "PBEsol single point of a bulk crystal, in VASP (2 atoms): 22 s on 16 vCPUs (AMD EPYC).", "RPBE bands of a film, in VASP (4 atoms): 237 s on 16 vCPUs (AMD EPYC).", "RPBE single point of a bulk crystal, in VASP (2 atoms): 25 s on 16 vCPUs (AMD EPYC).", "PBEsol bands with spin–orbit coupling of a film, in VASP (4 atoms): 802 s on 16 vCPUs (Intel Xeon)."]}